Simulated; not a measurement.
{"formula": "YTa2Fe9", "space_group": "R-3m", "property": "orbital make-up of the electronic states", "method": {"name": "r²SCAN, with Löwdin's projections of the states", "program": "our DFT code", "known_error": "In our tests on 61 crystals, our DFT code and VASP agreed within 0.05 eV on a centre and 1 point on a share nine times in ten, but another choice of orbitals often changes a share by 10 to 60% of itself, and typically moves a centre by 0.1 eV, or by 0.3 for an early metal's d and 0.7 for a metal's p."}, "notes": ["Our DFT code projects the states on free atoms' orbitals, made orthogonal by Löwdin's method, and our own script averages over energy, so counts and shares are approximate.", "A shell's centre is the mean energy of the middle 80% of its filled states, over all its element's atoms, and its marks are the means around their 10% and 90% points. Its count includes its share of the bonds, so a formally empty shell has one too.", "Energies are from the Fermi level, and states are counted down to −12 eV, or −17 for Y 4d and Ta 5d. A shell may have gaps between its marks, so its centre is a mean and needn't be a level. Weight in a distant band can pull a mark far out, and the centre too.", "Densities of states are of both spins, and are converged to about 5%, except beside narrow peaks and in dips. Those at the Fermi level are averaged over about 0.1 eV, so beside a steep edge they take in its tail.", "The rest of the states lies in shells that aren't named, such as most elements' outer s, or in no orbital, as between the atoms. Most metals' empty p shells aren't projected on, so their neighbours' counts and shares take in part of that weight.", "The d shell of Y is wide enough to take in part of the neighbours' states, so its weight in the filled states and at the Fermi level can be too high.", "These states are calculated without spin–orbit coupling, which would split Ta 5d.", "The remaining notes are on the crystal's structure and ground state.", "r²SCAN puts the magnetic metals Cr, Fe and Co too low in energy beside many of their compounds, so one that has been made can seem unstable, most of all where that element is among its competing phases.", "r²SCAN can give a metal moments that are too large, or that the real one lacks, and can choose the wrong order."], "values": {"filled_shells": {"Y 4d": {"electrons_per_atom": 2.4, "centre_eV": -2.47, "lower_mark_eV": -4.9, "upper_mark_eV": -0.7}, "Ta 5d": {"electrons_per_atom": 4.0, "centre_eV": -2.68, "lower_mark_eV": -4.8, "upper_mark_eV": -0.7}, "Fe 3d": {"electrons_per_atom": 6.8, "centre_eV": -2.53, "lower_mark_eV": -4.4, "upper_mark_eV": -0.9}}, "states_at_the_fermi_level_per_eV_per_atom": 0.49, "mean_states_per_eV_per_atom_in_ranges_from_the_fermi_level": {"−1.5 to 0 eV": 1.09, "−0.3 to 0 eV": 0.49, "0 to 0.3 eV": 0.59, "0 to 1.5 eV": 0.88}, "shares_at_the_fermi_level_percent": {"Fe 3d": 54, "Ta 5d": 25, "Y 4d": 4, "the rest": 17}, "states_at_the_fermi_level_per_eV_per_atom_of_its_element": {"Y 4d": 0.24, "Ta 5d": 0.74, "Fe 3d": 0.35}}, "structure": {"cell": {"a": 4.933, "c": 23.681}, "sites": [["Y", "3a", 0, 0, 0], ["Ta", "6c", 0, 0, 0.1445], ["Fe", "3b", 0, 0, 0.5], ["Fe", "6c", 0, 0, 0.3333], ["Fe", "18h", 0.1652, 0.8348, 0.2473]], "relaxed_in": "r²SCAN", "starting_structure": "a calculated one from the Alexandria database"}, "ground_state": {"method": "r²SCAN", "program": "our DFT code", "energy_above_hull_meV_per_atom": 7, "magnetic_order": "ferrimagnetic"}, "notes_on_the_results": {"notes": ["Within 1.5 eV of the Fermi level the density of states, per eV and atom and averaged over about 0.1 eV, is highest (1.73) at −0.85 eV. Within 1.5 eV of the Fermi level it is lowest (0.49) at the Fermi level."]}, "run_times": {"this_property": ["Our DFT code, r²SCAN single point with density of states (12 atoms, 9×9×9 k-mesh, 16×16×16 k-mesh for the density of states, spin-polarised): 1.9 min on 16 vCPUs (AMD EPYC)."]}}